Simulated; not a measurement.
{"formula": "Ba3Si3ON5Cl", "space_group": "Cc", "property": "refractive index and optical absorption", "method": {"name": "r²SCAN by independent particles, moved to HSE06's gap, without excitons, local fields, phonons or spin–orbit coupling", "program": "dft", "known_error": "In our tests on 54 crystals with direct gaps over 1.2 eV, it missed the refractive index measured below the gap by 3% on average, while Abbe numbers were about a quarter too high, and absorption near the edge was often only half the measured."}, "notes": ["The onsets share the error of HSE06's gap. In our tests on 150 semiconductors to which it gave 1 to 4 eV, HSE06 missed the measured gap by 0.3 eV on average, and was up to about 1 eV too narrow in ionic ones.", "The remaining notes are on the crystal's structure and ground state.", "The gap in r²SCAN is typically 20 to 30% too narrow, by our tests."], "caution": "Some of these results are doubtful; see the notes after them.", "values": {"refractive_index_at_long_wavelengths": 2.01, "electronic_permittivity": 4.03, "refractive_index_at_589_nm": 2.05, "refractive_index_at_589_nm_by_polarisation": {"along b": 2.04, "nearly perpendicular to the bc plane": 2.05, "at 4° from c": 2.08}, "birefringence_at_long_wavelengths": 0.04, "birefringence_at_589_nm": 0.045, "abbe_number": 29, "onset_of_direct_absorption_at_1_per_μm_eV": 3.9, "onset_above_band_gap_eV": 1.12, "onset_of_direct_absorption_at_10_per_μm_eV": 5.02, "direct_absorption_at_589_nm_per_μm": 0, "efficiency_of_an_ideal_solar_cell_0.5_μm_thick_by_direct_absorption_percent": 0.9}, "structure": {"cell": {"a": 9.458, "b": 16.748, "c": 5.482, "beta": 91.95}, "sites": [["Ba", "4a", 0, 0.0762, 0], ["Ba", "4a", 0.0546, 0.4011, 0.4822], ["Ba", "4a", 0.3195, 0.1884, 0.4921], ["Si", "4a", 0.1515, 0.2661, -0.0006], ["Si", "4a", 0.2581, 0.4385, 0.9899], ["Si", "4a", 0.4637, 0.2976, 0.9837], ["O", "4a", 0.0691, 0.2238, 0.7417], ["N", "4a", 0.0645, 0.2256, 0.2394], ["N", "4a", 0.1244, 0.3667, 0.9763], ["N", "4a", 0.2407, 0.4983, 0.2425], ["N", "4a", 0.3227, 0.2342, 0.9975], ["N", "4a", 0.4266, 0.3968, 0.9982], ["Cl", "4a", 0.2787, 0.0333, 0.7395]], "relaxed_in": "r²SCAN", "starting_structure": "a calculated one from the Alexandria database"}, "ground_state": {"method": "r²SCAN", "program": "dft", "energy_above_hull_meV_per_atom": 35, "magnetic_order": "none"}, "notes_on_the_results": {"notes": ["Every transition is moved up by 0.77 eV, which makes the least direct gap 2.78 eV, as in HSE06. That is also its band gap.", "The transition across r²SCAN's least direct gap, at Γ, is weak: its Kane energy 2|p|²/m is 0.02 eV, as a mean over polarisations. The first transition at that point whose mean Kane energy is 1 eV or more lies 2.09 eV higher.", "Direct absorption that is under 1 per μm, but can still matter in a thick piece, begins at the least direct gap of 2.78 eV.", "Some polarisation reaches 1 per μm at 3.60 eV, but from 3.62 to 3.81 eV none does, and only at 4.25 eV do they all. The first polarisation lies at 15° from c and the last at 40° from a, 67° apart. In between, the strongest absorption falls back to 0.77 per μm, at 3.76 eV.", "Up to 10 eV, the mean ε₂, smoothed by 0.1 eV, has a peak of 5.3 at 8.5 eV.", "Sunlight (AM1.5G) offers 3.3 mA/cm² above the band gap of 2.78 eV, of which a film 500 nm thick on a mirror, with no reflection at its front, absorbs 0.4. With only the radiative loss of a perfect absorber with that gap, a film's efficiency would be 0.9%.", "A weaker band lies below the main absorption, and the onset at 1 per μm may be either's."]}, "run_times": {"this_property": ["HSE06 single point with band energies (26 atoms, 24 k-points, bands at 3 k-points): 1.8 min on 16 vCPUs (Intel Xeon).", "r²SCAN single point with independent-particle optics (26 atoms, 45 k-points, 198 bands, k·p interpolation between the k-points): 4.1 min on 4 vCPUs (Intel Xeon).", "r²SCAN single point with independent-particle optics (26 atoms, 45 k-points, 1 k-point for the optics, 69 empty bands): 22 s on 16 vCPUs (Intel Xeon).", "Together these used 52 vCPU-minutes."]}}